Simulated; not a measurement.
{"material": "amorphous Sn₃₈Zn₃₄Ga₂₈ oxide", "family": "amorphous oxide semiconductors", "design": {"base": "Sn", "second": "Zn", "second_percent": 34, "third": "Ga", "third_percent": 28, "fourth": null, "fourth_percent": 0}, "nominal_atomic_percent": {"Ga": 11.11, "O": 60.32, "Sn": 15.08, "Zn": 13.49}, "method": "One cell of this glass, which learned potentials quenched from the melt and DFT then relaxed. One cell's values scatter about the glass's. Springs kept the hot anions from pairing. So fast a quench leaves more disorder than a real glass has, and the composition may really crystallise or unmix. VASP then calculated the cells in r²SCAN+rVV10 at one k-point, without spin. A cell counts as relaxed if no force is over 0.15 eV/Å. A learned potential proposes how the ions follow a strain or a field, and directions in which it slides are pinned. That can leave one cell's modulus a fifth too high. The moduli are Voigt's averages, an upper bound. Neighbours are counted within 1.32 times the cation's usual distance to its three nearest anions, and their means are over the cations. The mean bond length averages each kind of bond's median. The formation energy is from the elements' crystals and molecules, whose runs had their own cutoff and k-meshes, with no correction. The electrons' responses are plain r²SCAN's. ε∞ is from our DFT code, by perturbation theory on a 3×3×3 mesh, with the cells as VASP had relaxed them. The ions' part of κ is VASP's, with Born charges from a finite field at one k-point. The spectrum is VASP's, of independent electrons on a 3×3×3 mesh, with the empty bands raised by HSE06's shift. Tauc's line is fitted where α is 30,000 to 200,000 per cm, and no gap is given where it ends well below the cells' lowest transitions. The index is at 633 nm, from our DFT code's ε∞, with that spectrum's dispersion.", "check_against_measurements": {"summary": "Against measurements on dense films and bulk glasses of oxides and oxynitrides, this method's mean error, and its root-mean-square error in a change, were: density 1% low and 5% (45 cases); Young's modulus 18% low and 21% (29 cases); index 1% high and 3% (34 cases); dielectric constant κ 3% low and 37% (76 cases); Tauc gap 13% low and 23% (31 cases, and 1 with no value). Over amorphous materials of all sorts, they were 1% high and 2% for 50 bond lengths, and 1% high and 13% for 53 coordination numbers. No formation energy or thermal conductivity was compared. Those cases had ε∞ from VASP's finite field at one k-point, so the index and κ with our DFT code's ε∞ haven't been compared with measurements.", "properties": {"density": {"bar": "met", "least_change_taken_as_resolved": "12%"}, "Young's modulus": {"bar": "missed, with an error in a change of 21% (23% among films), against a bar of 11% and 64% for predicting no change", "least_change_taken_as_resolved": "26%"}, "refractive index": {"bar": "missed, with an error in a change of 4.1% among films, against a bar of 3.5% and 19% for predicting no change", "least_change_taken_as_resolved": "7%"}, "dielectric constant κ": {"bar": "missed, with an error in a change of 37% (45% among films), against a bar of 15% and 90% for predicting no change", "least_change_taken_as_resolved": "57%"}, "mean bond length": {"bar": "missed, with an error in a change of 2.7% among films, against a bar of 2% and 22% for predicting no change", "least_change_taken_as_resolved": "4%"}, "mean coordination number": {"bar": "missed, with an error in a change of 13% (15% among films), against a bar of 10% and 69% for predicting no change", "least_change_taken_as_resolved": "17%"}}}, "atoms_in_the_cell": {"Ga": 12, "O": 62, "Sn": 15, "Zn": 14}, "density_g_per_cm3": 6.089, "youngs_modulus_gpa": 100.26, "mean_coordination": 5.171, "mean_bond_length_angstrom": 2.01, "formation_energy_ev_per_atom": -1.788, "static_dielectric_constant": 14.339, "refractive_index": 2.07, "bulk_modulus_gpa": 82.123, "shear_modulus_gpa": 38.665, "electronic_dielectric_constant": 4.105, "hse06_gap_between_levels_at_gamma_ev": 2.593, "failures": [], "structure_from_the_learned_potential": {"cubic_cell_side_angstrom": 10.755, "positions_angstrom": {"Ga": [[7.158, 4.256, 10.383], [9.547, 6.689, 9.994], [1.056, 2.603, 8.144], [2.204, 6.866, 9.402], [4.977, 2.011, 6.109], [0.059, 2.007, 2.459], [8.144, 1.195, 4.549], [6.838, 8.68, 3.965], [5.815, 8.646, 1.156], [1.769, 4.924, 2.912], [4.547, 10.288, 8.592], [4.129, 3.991, 8.991]], "O": [[10.045, 0.278, 2.65], [7.478, 8.313, 2.05], [8.267, 7.83, 4.685], [4.26, 8.457, 8.157], [5.978, 9.061, 5.649], [2.365, 3.452, 9.048], [2.346, 5.795, 4.616], [1.716, 1.51, 1.789], [10.079, 6.168, 5.635], [3.341, 2.916, 5.384], [0.401, 9.42, 0.739], [6.376, 0.021, 8.691], [8.564, 9.212, 7.454], [4.219, 1.667, 2.067], [4.55, 0.862, 4.493], [7.583, 2.516, 9.874], [4.976, 6.652, 4.531], [6.622, 4.095, 1.374], [9.571, 0.247, 5.292], [5.481, 6.552, 1.083], [3.633, 5.759, 9.859], [1.143, 3.221, 3.648], [7.31, 10.45, 3.655], [8.252, 5.439, 3.136], [6.843, 6.703, 6.948], [8.537, 0.187, 0.163], [0.726, 1.203, 9.876], [6.111, 8.494, 10.112], [0.567, 3.91, 6.777], [5.904, 10.568, 1.045], [1.905, 8.8, 3.072], [6.997, 2.11, 3.284], [8.085, 3.814, 7.288], [3.258, 8.517, 5.559], [9.143, 0.98, 8.316], [0.786, 1.342, 6.857], [10.131, 8.42, 2.845], [9.43, 6.443, 8.204], [0.62, 6.388, 10.455], [0.27, 9.013, 5.829], [5.05, 8.899, 2.926], [1.802, 6.707, 7.672], [0.365, 6.06, 2.494], [2.167, 4.273, 1.151], [5.879, 3.847, 5.334], [6.924, 1.319, 6.076], [0.891, 9.529, 8.315], [1.791, 0.474, 4.46], [9.408, 2.602, 4.012], [10.415, 3.496, 9.305], [8.983, 8.335, 10.489], [4.518, 3.338, 10.695], [5.223, 3.039, 7.765], [6.057, 5.093, 9.152], [4.151, 0.509, 7.061], [3.799, 4.205, 3.033], [4.406, 5.599, 6.919], [3.413, 0.231, 9.927], [2.957, 6.605, 2.049], [2.468, 8.292, 10.563], [8.462, 5.499, 0.087], [9.599, 2.808, 1.273]], "Sn": [[4.16, 4.966, 1.147], [0.298, 9.897, 4.011], [9.56, 1.809, 10.16], [4.131, 4.767, 4.96], [8.769, 7.382, 6.537], [9.165, 9.505, 1.429], [6.356, 4.713, 7.116], [10.273, 10.531, 7.143], [1.602, 10.138, 10.077], [2.876, 1.994, 3.518], [8.138, 3.575, 2.619], [5.689, 0.618, 2.849], [4.954, 7.569, 6.482], [1.174, 7.651, 1.489], [3.495, 7.731, 3.657]], "Zn": [[5.293, 6.875, 9.678], [7.736, 9.316, 9.357], [3.258, 10.502, 5.567], [6.627, 0.917, 10.478], [1.012, 4.319, 10.448], [7.559, 2.027, 7.816], [6.912, 10.265, 6.771], [7.374, 6.271, 1.636], [3.157, 1.933, 0.414], [9.747, 4.607, 7.659], [1.131, 5.673, 6.169], [0.186, 2.624, 5.367], [1.77, 8.418, 6.9], [9.671, 6.608, 3.756]]}}, "structure_relaxed_by_dft": {"cubic_cell_side_angstrom": 10.726, "positions_angstrom": {"Ga": [[7.104, 4.263, 10.362], [9.52, 6.659, 9.98], [1.064, 2.574, 8.139], [2.213, 6.863, 9.383], [4.959, 1.968, 6.089], [0.041, 2.009, 2.455], [8.117, 1.188, 4.525], [6.805, 8.637, 3.958], [5.775, 8.607, 1.135], [1.785, 4.903, 2.89], [4.546, 10.241, 8.594], [4.143, 3.999, 8.937]], "O": [[9.978, 0.279, 2.656], [7.437, 8.288, 2.051], [8.253, 7.818, 4.685], [4.242, 8.401, 8.148], [5.945, 9.045, 5.638], [2.396, 3.396, 9.047], [2.368, 5.789, 4.595], [1.695, 1.481, 1.765], [10.063, 6.127, 5.633], [3.365, 2.911, 5.354], [0.384, 9.395, 0.748], [6.364, 0.076, 8.656], [8.544, 9.2, 7.46], [4.215, 1.677, 2.043], [4.502, 0.818, 4.474], [7.548, 2.527, 9.867], [4.985, 6.656, 4.501], [6.555, 4.136, 1.397], [9.554, 0.267, 5.299], [5.471, 6.576, 1.055], [3.636, 5.743, 9.832], [1.155, 3.208, 3.638], [7.295, 10.406, 3.639], [8.214, 5.429, 3.158], [6.836, 6.704, 6.922], [8.502, 0.191, 0.148], [0.709, 1.199, 9.845], [6.072, 8.528, 10.046], [0.59, 3.859, 6.745], [5.884, 10.532, 1.037], [1.881, 8.78, 3.07], [6.955, 2.085, 3.243], [8.081, 3.782, 7.275], [3.231, 8.486, 5.555], [9.118, 1.012, 8.285], [0.84, 1.283, 6.859], [10.086, 8.382, 2.84], [9.402, 6.423, 8.189], [0.63, 6.374, 10.438], [0.228, 8.959, 5.827], [5.006, 8.906, 2.919], [1.791, 6.651, 7.656], [0.365, 6.03, 2.484], [2.201, 4.232, 1.134], [5.924, 3.878, 5.271], [6.885, 1.309, 6.039], [0.888, 9.483, 8.319], [1.75, 0.48, 4.445], [9.379, 2.603, 4.001], [10.395, 3.5, 9.28], [8.941, 8.303, 10.489], [4.568, 3.335, 10.637], [5.249, 3.027, 7.717], [6.051, 5.111, 9.095], [4.116, 0.497, 7.065], [3.816, 4.2, 3.011], [4.399, 5.571, 6.885], [3.409, 0.241, 9.919], [2.957, 6.591, 2.036], [2.479, 8.288, 10.556], [8.435, 5.475, 0.113], [9.545, 2.813, 1.272]], "Sn": [[4.196, 4.951, 1.135], [0.268, 9.855, 4.008], [9.519, 1.828, 10.133], [4.157, 4.754, 4.925], [8.773, 7.377, 6.528], [9.115, 9.489, 1.438], [6.379, 4.71, 7.066], [10.243, 10.501, 7.151], [1.599, 10.123, 10.078], [2.869, 1.973, 3.487], [8.082, 3.574, 2.628], [5.648, 0.577, 2.842], [4.937, 7.544, 6.46], [1.164, 7.625, 1.485], [3.473, 7.716, 3.649]], "Zn": [[5.282, 6.892, 9.597], [7.73, 9.338, 9.359], [3.189, 10.477, 5.588], [6.567, 0.957, 10.467], [1.03, 4.312, 10.411], [7.476, 2.008, 7.814], [6.907, 10.228, 6.751], [7.367, 6.281, 1.642], [3.141, 1.969, 0.382], [9.743, 4.596, 7.605], [1.157, 5.618, 6.138], [0.223, 2.542, 5.352], [1.737, 8.365, 6.887], [9.655, 6.572, 3.757]]}}, "run_times": ["r²SCAN response to a field in our DFT code, 4 runs (96 to 103 atoms): 25 to 30 s each on one H100."]}